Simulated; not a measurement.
{"formula": "GdScO3", "space_group": "R-3", "property": "relaxed structure and formation energy", "method": {"name": "r²SCAN", "program": "dft", "known_error": "On oxides and halides in our tests, it missed measured formation enthalpies by 0.07 eV per atom and volumes by 1% on average. Its competing phases and elements may have used one too. Put on one zero, their energies agreed within 0.13 meV per atom in nine of ten, but about one magnetic run in fifty ended in another state."}, "notes": ["A learned potential took the relaxation's first steps, and DFT finished it. No distortion of lower symmetry was looked for, except any that an order of spins or orbitals brings, so the crystal may be unstable against one.", "The hull is built from a list of measured and predicted phases of these elements, in the same method. Most of those were relaxed by a learned potential and then loosely by DFT, which in a few left the potential's cell as it was.", "In our tests the cohesive energies of 22 transition metals missed by 0.4 eV per atom on average, and a compound carries its elements' errors in proportion.", "The formation energy is relative to ferromagnetic hcp Gd, hcp Sc (ferromagnetic in r²SCAN, unlike the real metal; the moments lower that metal by about 40 meV per Sc atom) and O₂ molecules.", "The gap in r²SCAN is typically 20 to 30% too narrow, by our tests.", "r²SCAN can choose the wrong magnetic order, or give one to a crystal that really has none."], "values": {"formation_energy_eV_per_atom": -3.728, "energy_above_hull_meV_per_atom": 73, "cohesive_energy_eV_per_atom": 7.04, "band_gap_eV": 4.75, "gap_is_direct": false, "least_direct_gap_eV": 4.83, "density_g_per_cm3": 6.22, "volume_Å3_per_atom": 13.37, "magnetic_order": "antiferromagnetic", "kind_of_order_is_decided_in_this_method": true, "net_moment_μB_per_formula_unit": 0.0, "dimensions_of_bonding": 3, "is_polar": false, "nearest_neighbours_Å": {"Sc–O": 2.09, "Gd–O": 2.24}, "neighbours": {"Gd": "6 O (3 at 2.24 and 3 at 2.41 Å) [GdO₆ octahedron, angles 72 to 107°]", "Sc": "6 O (3 at 2.09 and 3 at 2.19 Å) [ScO₆ octahedron, angles 81 to 102°]", "O": "2 Sc at 2.09 and 2.19 Å and 2 Gd at 2.24 and 2.41 Å"}, "shortest_distances_of_other_pairs_Å": {"Gd–Sc": 3.2, "Sc–Sc": 3.27, "Gd–Gd": 3.36}, "lowest_mixture_of_other_formulas": [{"formula": "Gd3ScO6", "space_group": "R-3", "share_of_atoms": 0.667, "formation_energy_eV_per_atom": -3.763, "structure_is_by_analogy": true}, {"formula": "Sc2O3", "space_group": "Ia-3", "share_of_atoms": 0.333, "formation_energy_eV_per_atom": -3.857, "structure_is_from": "the Materials Project"}], "energy_above_that_mixture_meV_per_atom": 67}, "measured": ["Measured on GdScO3 (perovskite, Pnma): density 6.638 g/cm³ (from unit-cell volume).", "Measured on GdScO3 (Pnma): volume 12.47 Å³/atom (diffraction)."], "structure": {"cell": {"a": 5.583, "c": 14.856}, "sites": [["Gd", "6c", 0, 0, 0.1352], ["Sc", "6c", 0, 0, 0.3509], ["O", "18f", 0.0266, 0.3072, 0.2539]], "relaxed_in": "r²SCAN", "before_relaxation": {"source": "a calculated one from the Open Quantum Materials Database", "space_group": "R-3", "cell": {"a": 5.567, "c": 14.819}, "sites": [["Gd", "6c", 0, 0, 0.1358], ["Sc", "6c", 0, 0, 0.3516], ["O", "18f", 0.0248, 0.3065, 0.2535]]}}, "notes_on_the_results": {"notes": ["Through its 6 O, Gd shares a face with 1 Sc, edges with 3 Gd, and corners with 9 Sc. Through its 6 O, Sc shares a face with 1 Gd, edges with 3 Sc, and corners with 9 Gd.", "The crystal lies 73 meV per atom above another structure of this formula, a measured one (COD 1539552) in space group Pnma. That structure has a formation energy of −3.801 eV per atom and 12.5 Å³ per atom, and is listed with 20 atoms in its primitive cell. On its own mesh of k-points, that structure's gap is 4.6 eV in r²SCAN (a full calculation may find another magnetic order, and a gap that differs by about 1 eV).", "The band gap is indirect, from a point near k = (0.03, 0.42, 0.44) to a point near k = (0.38, 0.23, 0.53). The least direct gap lies at a point near k = (0.04, 0.43, 0.19). Here k is in the reciprocal axes of the conventional cell."]}, "run_times": {"relaxation_and_ground_state": ["The learned potential PET-OMat, first guess at the structure, which DFT may not use (10 atoms): 8 s on 4 vCPUs (Intel Xeon).", "r²SCAN single point, 5 runs (spin-polarised): from 8 s (10 atoms, 4×4×4 k-mesh, light settings) to 15 s (10 atoms, 4×4×4 k-mesh) on 4 vCPUs (AMD EPYC), summing to 60 s.", "r²SCAN single point, 6 runs (spin-polarised): from 7 s (20 atoms, 32 k-points, light settings) to 13 s (10 atoms, 7×7×7 k-mesh) on 16 vCPUs (AMD EPYC), summing to 57 s.", "r²SCAN relaxation (10 atoms, 4×4×4 k-mesh, spin-polarised, 5 steps): 14 s on 4 vCPUs (AMD EPYC).", "r²SCAN single point with band energies, 3 runs (10 atoms, 7×7×7 k-mesh, spin-polarised): from 14 s (bands at 19 k-points) to 20 s (bands at 39 k-points) on 16 vCPUs (AMD EPYC), summing to 49 s.", "Together these used 34 vCPU-minutes."]}}